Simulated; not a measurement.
{"material": "amorphous SiO₂/largely crystalline HfO₂ with an oxide layer of 75% P and 25% Ge", "family": "dipole layers between amorphous silica and largely crystalline hafnia", "design": {"dopant": "P", "codopant": "Ge", "share": 25}, "added_cations_1e14_per_cm2": {"Ge": 1.81, "P": 5.44}, "method": "Learned potentials made this structure. NEP89 quenched the two films, and PET-MAD relaxed them, and then, with every mass set to 25 u, melted the middle of the stack at 5000 K, held it at 3200 K for 4.5 ps, cooled it to 1400 K in 9 ps and then to 100 K, and relaxed it. r²SCAN at 500 eV (PAW, Γ point, dipole correction) then relaxed it for up to 12 steps, towards 0.12 eV/Å. Atoms tagged 0 stayed where the potentials put them, and those tagged 2 moved as one body. The undoped stacks' and crystalline oxides' values were calculated beforehand in the DFT code, with the same PAW files. A threshold shift is the vacuum step of a blank, which is the same stack with a layer of HfO₂, less this stack's. In trials with P alone, no chain of bonds joined the silica to the hafnia in 3 of 16 cells. The shift of such a cell is that of two separate faces with the oxide between them, and not of a bonded gate stack.", "check_against_measurements": "This method missed its check: for six elements, differences between mean shifts were 0.32 V off, where 0.25 was allowed and predicting no change gives 0.44. That supports a large change's direction, and not its size. The other quantities are unchecked. No measured shift was compared for Ge. No measured shift was compared for P.", "limits": "There is no silicon channel, gate metal or fixed charge, and the layer was put at the interface by hand. The potentials have no explicit long-range electrostatics. PET-MAD's energies favour large dipoles more than r²SCAN's do, so it probably exaggerates differences between layers. The slab's free faces can set its gap. The melt's height is fixed by an assumed volume for each oxide, which the added thickness mostly repeats.", "note": "This is one small glass. Its step scatters from glass to glass by 0.6 to 1.2 V, depending on the layer, so only the mean of many is a prediction. A state's shares are as the DFT code divides it among the atoms, and another division would give other shares.", "zero_of_the_shifts": "The blank only adds HfO₂ to HfO₂, which should shift nothing, yet its vacuum step lies 0.26 ± 0.05 V from that of the stack with no layer, for an unknown cause. So the zero of these shifts is unsure by about that much, and those from the blank were mostly more negative than the measured ones. This layer's mean shift is negative from the blank and positive from the stack with no layer, so the calculation doesn't show which way it moves a threshold.", "threshold_shift_of_all_cells_V": {"mean": -0.185, "standard_error": 0.107, "cells": 119, "mean_from_the_stack_with_no_layer": 0.08}, "r2SCAN": {"vacuum_step_hafnia_less_silica_eV": -2.015, "slab_gap_eV": 4.168, "highest_filled_state_shares": {"O": 0.95, "Si": 0.01, "Hf": 0.0, "P": 0.04, "Ge": 0.0}, "lowest_empty_state_shares": {"O": 0.39, "Si": 0.0, "Hf": 0.61, "P": 0.0, "Ge": 0.0}, "threshold_shift_V": 0.087, "largest_force_left_eV_per_angstrom": 0.061, "dopants": {"Ge": {"effective_coordination_number": 4.37, "oxygen_bond_angstrom": 1.789, "share_of_its_oxygens_on_Si": 0.0, "share_of_its_oxygens_on_Hf": 0.67}, "P": {"effective_coordination_number": 3.92, "oxygen_bond_angstrom": 1.535, "share_of_its_oxygens_on_Si": 0.13, "share_of_its_oxygens_on_Hf": 0.65}}, "Si_O_Si_bridges": 46, "oxygens_on_one_Si": 4, "O_O_bonds": 0}, "structure_from_the_learned_potentials": {"cell_angstrom": [10.5, 10.5, 30.0], "elements": "O O O O Si O O Si Si Si O O Si O O O O Si Si O O O O O Si Si O Si O O O O O Si Si Si O Si Si Si Si O O O O O O Si O O O O O O O O O O Si Si Si O O Si O O Si O O O Si O O O O O Hf O O Hf O O O O Hf O O O O O O O Hf O Hf O Hf O O Hf O O Hf Hf Hf Hf O Hf Hf O O Hf O O Hf O O O O O O Hf Hf O Hf O O O O O Hf Hf Hf O O Hf O Hf O O Hf O O O O O O P P O O O O O P O O Ge P O O O O P O O P Ge O O O", "tags": "101101000001100010010001011001010111111110001101100101011110111010010001211112222122122111112211122211121112211212122121211121121212222212211222111111111111111111111111111", "positions_angstrom": [[2.901, 7.146, 9.781], [8.428, 9.501, 7.39], [1.241, 2.435, 9.616], [1.193, 6.136, 13.161], [6.46, 1.243, 5.914], [9.499, 4.898, 12.267], [7.334, 5.438, 5.631], [0.918, 10.482, 6.428], [5.293, 10.36, 8.158], [8.407, 6.592, 6.089], [3.147, 2.494, 5.997], [7.162, 5.447, 13.328], [7.052, 7.51, 10.875], [2.041, 4.934, 5.967], [6.105, 4.55, 7.88], [6.341, 0.931, 7.506], [5.178, 10.402, 9.77], [0.314, 2.493, 8.24], [7.405, 8.448, 8.086], [1.573, 0.991, 11.998], [0.814, 1.424, 7.15], [8.409, 8.034, 5.258], [5.873, 8.886, 7.697], [4.599, 5.165, 10.146], [0.693, 5.272, 6.834], [5.125, 0.159, 11.371], [5.38, 1.704, 11.778], [3.574, 0.929, 6.042], [9.287, 2.164, 8.634], [5.464, 2.798, 9.567], [3.861, 0.274, 7.518], [3.766, 10.095, 11.96], [2.281, 0.068, 5.53], [0.584, 9.45, 9.234], [2.357, 7.277, 13.159], [0.587, 5.066, 12.086], [7.634, 6.021, 10.772], [1.337, 6.72, 9.55], [9.067, 1.278, 9.998], [7.915, 4.978, 11.995], [2.186, 10.022, 11.678], [7.872, 6.982, 7.581], [10.147, 10.115, 5.479], [5.003, 0.852, 5.244], [6.272, 9.923, 12.232], [0.288, 7.939, 9.712], [0.218, 3.897, 7.499], [6.448, 2.419, 10.795], [6.889, 4.576, 16.331], [9.927, 5.966, 6.064], [1.153, 6.205, 8.062], [5.435, 7.542, 10.751], [7.592, 0.254, 5.253], [1.901, 9.861, 10.089], [3.555, 4.084, 8.007], [7.485, 1.275, 10.276], [3.55, 6.646, 12.247], [7.266, 3.592, 11.487], [0.891, 2.264, 11.243], [6.264, 4.364, 6.249], [4.113, 6.604, 10.724], [9.844, 10.389, 9.66], [0.928, 5.587, 10.597], [4.898, 4.13, 8.921], [9.788, 2.063, 11.217], [6.743, 2.852, 5.799], [3.355, 4.049, 6.382], [1.256, 3.579, 12.123], [0.94, 9.397, 7.632], [4.732, 4.597, 5.693], [8.635, 9.6, 5.781], [7.584, 8.469, 9.692], [4.508, 9.498, 22.941], [5.872, 7.776, 20.42], [9.107, 9.793, 16.297], [4.779, 2.999, 19.317], [9.652, 4.215, 19.552], [7.276, 0.752, 24.701], [1.979, 9.496, 22.735], [0.736, 2.498, 24.323], [7.276, 7.754, 24.712], [8.391, 4.185, 21.181], [7.276, 4.247, 24.707], [4.833, 4.252, 24.749], [4.13, 0.79, 19.368], [4.833, 7.746, 24.752], [4.512, 2.5, 22.936], [10.035, 2.228, 19.357], [0.244, 9.541, 18.862], [8.207, 0.806, 21.108], [3.408, 4.488, 20.861], [3.012, 0.774, 21.087], [5.981, 2.499, 24.33], [9.755, 9.498, 22.944], [7.272, 6.208, 15.109], [0.952, 5.594, 16.218], [7.126, 2.434, 20.699], [4.834, 0.751, 24.752], [7.228, 6.007, 22.752], [5.98, 9.498, 24.333], [7.644, 8.038, 12.329], [3.087, 7.678, 20.971], [9.655, 0.55, 17.894], [0.731, 5.999, 24.326], [1.147, 2.145, 20.847], [1.546, 9.392, 20.588], [3.498, 1.245, 17.358], [3.393, 7.748, 23.221], [5.976, 5.999, 24.333], [0.415, 0.419, 21.153], [2.864, 6.372, 18.74], [8.64, 7.75, 23.234], [8.365, 1.834, 16.933], [7.226, 9.5, 22.748], [7.016, 6.112, 20.67], [4.51, 6.001, 22.933], [10.089, 4.252, 24.754], [0.495, 7.534, 20.455], [2.03, 7.752, 24.699], [5.758, 0.962, 20.645], [9.756, 6.002, 22.94], [1.796, 5.958, 20.539], [6.931, 9.662, 20.495], [7.603, 3.412, 18.939], [3.396, 4.25, 23.218], [5.405, 9.724, 18.984], [5.265, 5.558, 19.382], [1.983, 2.501, 22.735], [8.308, 7.91, 21.022], [2.03, 4.246, 24.692], [4.249, 7.983, 19.091], [3.398, 0.749, 23.218], [8.644, 4.251, 23.232], [10.09, 0.75, 24.752], [9.759, 2.502, 22.94], [0.735, 9.496, 24.325], [0.616, 4.198, 21.034], [8.647, 0.75, 23.23], [2.03, 0.747, 24.689], [0.926, 5.084, 18.829], [9.413, 7.966, 19.182], [1.98, 6.005, 22.739], [10.087, 7.747, 24.756], [7.232, 2.504, 22.746], [8.231, 9.639, 18.945], [9.188, 5.421, 15.299], [3.496, 5.603, 16.263], [4.768, 4.289, 20.109], [9.96, 5.669, 16.554], [5.279, 6.724, 14.991], [8.837, 10.296, 12.402], [9.728, 6.95, 17.352], [2.941, 7.527, 14.702], [4.164, 7.902, 16.957], [8.208, 8.836, 15.515], [1.777, 8.696, 12.569], [8.854, 7.758, 14.671], [2.184, 5.26, 17.47], [3.998, 6.978, 15.752], [8.507, 6.032, 19.37], [5.864, 4.188, 21.209], [2.227, 2.129, 19.146], [7.364, 9.66, 14.383], [7.658, 9.547, 12.807], [2.363, 3.489, 17.08], [9.502, 4.38, 17.407], [2.221, 2.044, 17.582], [7.861, 3.457, 17.184], [0.928, 1.373, 17.115], [7.193, 8.062, 16.359], [2.946, 9.545, 19.154]]}, "structure_after_r2SCAN": {"cell_angstrom": [10.5, 10.5, 30.0], "elements": "O O O O Si O O Si Si Si O O Si O O O O Si Si O O O O O Si Si O Si O O O O O Si Si Si O Si Si Si Si O O O O O O Si O O O O O O O O O O Si Si Si O O Si O O Si O O O Si O O O O O Hf O O Hf O O O O Hf O O O O O O O Hf O Hf O Hf O O Hf O O Hf Hf Hf Hf O Hf Hf O O Hf O O Hf O O O O O O Hf Hf O Hf O O O O O Hf Hf Hf O O Hf O Hf O O Hf O O O O O O P P O O O O O P O O Ge P O O O O P O O P Ge O O O", "tags": "101101000001100010010001011001010111111110001101100101011110111010010001211112222122122111112211122211121112211212122121211121121212222212211222111111111111111111111111111", "positions_angstrom": [[2.868, 7.093, 9.796], [8.428, 9.501, 7.39], [1.2, 2.384, 9.642], [1.06, 6.051, 13.075], [6.46, 1.243, 5.914], [9.391, 4.84, 12.124], [7.334, 5.438, 5.631], [0.918, 10.482, 6.428], [5.293, 10.36, 8.158], [8.407, 6.592, 6.089], [3.147, 2.494, 5.997], [6.94, 5.186, 13.062], [7.001, 7.446, 10.789], [2.041, 4.934, 5.967], [6.105, 4.55, 7.88], [6.341, 0.931, 7.506], [5.139, 10.34, 9.773], [0.314, 2.493, 8.24], [7.405, 8.448, 8.086], [1.474, 0.899, 12.03], [0.814, 1.424, 7.15], [8.409, 8.034, 5.258], [5.873, 8.886, 7.697], [4.598, 5.112, 10.174], [0.693, 5.272, 6.834], [5.086, 0.084, 11.376], [5.434, 1.622, 11.729], [3.574, 0.929, 6.042], [9.287, 2.164, 8.634], [5.374, 2.718, 9.487], [3.861, 0.274, 7.518], [3.703, 10.094, 11.971], [2.281, 0.068, 5.53], [0.573, 9.399, 9.225], [2.259, 7.139, 13.11], [0.481, 4.972, 12.008], [7.556, 5.959, 10.601], [1.309, 6.67, 9.556], [9.035, 1.205, 9.93], [7.829, 4.863, 11.77], [2.133, 9.954, 11.695], [7.872, 6.982, 7.581], [10.147, 10.115, 5.479], [5.003, 0.852, 5.244], [6.145, 9.783, 12.299], [0.266, 7.893, 9.723], [0.218, 3.897, 7.499], [6.425, 2.282, 10.634], [6.627, 3.863, 16.039], [9.927, 5.966, 6.064], [1.153, 6.205, 8.062], [5.383, 7.505, 10.724], [7.592, 0.254, 5.253], [1.876, 9.802, 10.104], [3.555, 4.084, 8.007], [7.446, 1.114, 10.142], [3.49, 6.54, 12.235], [7.319, 3.471, 11.169], [0.807, 2.167, 11.251], [6.264, 4.364, 6.249], [4.08, 6.547, 10.724], [9.817, 10.319, 9.63], [0.892, 5.482, 10.536], [4.898, 4.13, 8.921], [9.711, 1.928, 11.211], [6.743, 2.852, 5.799], [3.355, 4.049, 6.382], [1.141, 3.492, 12.127], [0.94, 9.397, 7.632], [4.732, 4.597, 5.693], [8.635, 9.6, 5.781], [7.561, 8.464, 9.682], [4.197, 8.742, 22.679], [5.586, 7.012, 20.244], [8.979, 9.033, 16.175], [4.444, 2.276, 19.016], [9.357, 3.497, 19.266], [6.966, -0.004, 24.438], [1.668, 8.74, 22.472], [0.426, 1.742, 24.061], [6.966, 6.998, 24.45], [8.09, 3.454, 20.909], [6.966, 3.491, 24.444], [4.522, 3.496, 24.487], [3.835, 0.038, 19.109], [4.522, 6.99, 24.49], [4.201, 1.744, 22.674], [9.723, 1.498, 19.125], [-0.041, 8.82, 18.645], [7.922, 0.056, 20.858], [3.111, 3.741, 20.601], [2.724, 0.043, 20.831], [5.671, 1.743, 24.067], [9.444, 8.742, 22.681], [7.016, 5.602, 14.939], [0.678, 4.785, 15.937], [6.866, 1.686, 20.426], [4.524, -0.005, 24.49], [6.917, 5.251, 22.489], [5.669, 8.742, 24.07], [7.61, 7.929, 12.227], [2.773, 6.922, 20.749], [9.419, -0.135, 17.678], [0.421, 5.243, 24.063], [0.851, 1.412, 20.583], [1.242, 8.642, 20.329], [3.224, 0.492, 17.1], [3.083, 6.993, 22.958], [5.665, 5.244, 24.07], [0.133, -0.308, 20.91], [2.556, 5.641, 18.498], [8.33, 6.994, 22.972], [8.079, 1.083, 16.699], [6.916, 8.744, 22.485], [6.727, 5.335, 20.405], [4.2, 5.245, 22.67], [9.778, 3.496, 24.492], [0.198, 6.774, 20.17], [1.719, 6.996, 24.436], [5.478, 0.258, 20.355], [9.446, 5.246, 22.677], [1.483, 5.195, 20.274], [6.642, 8.912, 20.248], [7.303, 2.692, 18.654], [3.086, 3.494, 22.955], [5.112, 8.957, 18.805], [4.96, 4.823, 19.131], [1.672, 1.745, 22.472], [8.025, 7.145, 20.757], [1.719, 3.49, 24.43], [3.969, 7.213, 18.937], [3.088, -0.007, 22.956], [8.334, 3.495, 22.97], [9.779, -0.006, 24.49], [9.448, 1.746, 22.678], [0.424, 8.74, 24.062], [0.295, 3.47, 20.778], [8.336, -0.006, 22.967], [1.719, -0.009, 24.426], [0.664, 4.286, 18.558], [9.12, 7.231, 18.907], [1.67, 5.249, 22.477], [9.777, 6.991, 24.494], [6.921, 1.749, 22.483], [7.94, 8.901, 18.718], [8.915, 4.742, 15.019], [3.175, 5.019, 15.982], [4.465, 3.538, 19.836], [9.696, 4.914, 16.277], [5.029, 6.109, 14.815], [8.676, 10.224, 12.614], [9.504, 6.186, 17.1], [2.788, 7.196, 14.685], [4.038, 7.193, 16.869], [7.991, 8.184, 15.384], [1.759, 8.607, 12.58], [8.575, 7.128, 14.483], [1.918, 4.529, 17.197], [3.779, 6.39, 15.606], [8.203, 5.294, 19.086], [5.561, 3.412, 20.931], [1.93, 1.377, 18.88], [7.179, 9.173, 14.404], [7.526, 9.368, 12.847], [2.194, 2.772, 16.829], [9.214, 3.625, 17.117], [1.971, 1.329, 17.314], [7.563, 2.713, 16.892], [0.661, 0.699, 16.843], [6.982, 7.407, 16.238], [2.658, 8.792, 18.924]]}, "run_times": ["melt and quench of 2 cells with the learned potential PET-MAD, 64 runs (171 atoms): 2,592 to 8,457 s each on 4 vCPUs (AMD EPYC, Intel Xeon).", "r²SCAN relaxation, 127 runs (171 atoms): 116 to 1,870 s each on 16 vCPUs (AMD EPYC, Intel Xeon).", "HSE06 single point, 4 runs (171 atoms): 499 to 594 s each on 16 vCPUs (AMD EPYC)."]}